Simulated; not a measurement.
{"material": "amorphous Tm₀.₈Y₀.₂O₁.₅ on GaN", "family": "amorphous insulators on GaN and silicon carbide", "design": {"channel": "GaN", "host": "Tm", "guest": "Y", "share": 0.2, "nitrogen": 0}, "what": "one cell of amorphous Tm₀.₈Y₀.₂O₁.₅", "formula": "Tm32Y8O60", "method": "Quenched from the melt with the learned potential PET-MAD, which also gave the vibrations, and relaxed with its cell in r²SCAN (our DFT code). The gap with vibrations is from one snapshot, so its difference from the gap at rest is noisy. A gap is at Γ. It passes over one filled level for every 20 anions, and up to as many empty ones that are spread over fewer than ten atoms. The optical permittivity is from r²SCAN in VASP.", "check_against_measurements": {"summary": "Barriers for holes were compared with 18 photoemission values from three groups, mostly of simple oxides on GaN. A change of insulator within one group's values was 0.63 eV off, against 1.03 eV for predicting no change, but among the metal oxides alone it was hardly better than predicting no change. Barriers for electrons failed the same check (1.6 eV off, no better than no change), and oxynitrides, the interface's own dipole and the other properties are unchecked.", "properties": {"barrier for holes": {"bar": "missed, with an error in a change of 0.63 eV, where 0.5 was allowed and predicting no change gives 1.03", "least_change_taken_as_resolved": "0.65 eV"}}, "failed": {"barrier for electrons": "an error in a change of 1.63 eV, against a bar of 0.50 and 1.60 for predicting no change"}}, "known_limit": "Against 12 measured cases on GaN and SiC, ten of this method's conduction edges were within about 0.8 eV, as often high as low. MgO's was about 3 eV too low, and that of an oxide of Al and Ti 1.5 eV too high. So a change in the barrier for electrons between insulators was no better than predicting none. Where our DFT code holds a lanthanide's 4f shell in the core, it uses pslibrary's PAW files with an added f projector. That projector was set by agreement with VASP, so a repeat in VASP isn't wholly independent.", "caveats": ["The learned potential treated Tm as Lu. DFT has Tm with its 4f shell in the core, so the edges leave out any 4f levels.", "By our own rule, a cell is partly crystallised if its cations' strongest Bragg peak is over half a perfect crystal's. Glassy ones have 0.15 to 0.4 of it, and some lie between.", "The hybrid's gaps of these glasses can miss those of real films by about 2 eV either way. Silica's is 9.9 eV against a measured 8.9 (Afanas'ev and Stesmans, 2000), and MgO's barriers on GaN are 2.3 eV for holes and 0.1 for electrons, against a measured 1.2 and 2.8 (Supardan and colleagues, 2019)."], "quench_ps": 13.8, "partly_crystallised": false, "density_g_cm3": 8.1, "optical_permittivity_zz": 3.712, "gap_ev": {"r2scan": 3.994, "hse06": 4.986, "dielectric_dependent_pbe0": 5.899, "dielectric_dependent_pbe0_with_vibrations": 5.596}, "cations": {"Tm": {"anions_around": 6.125, "median_bond_angstrom": 2.233}, "Y": {"anions_around": 6.25, "median_bond_angstrom": 2.279}}, "largest_force_left_ev_angstrom": 0.012, "structure_from_learned_potential": {"lattice_angstrom": [[11.288, 0.0, 0.0], [0.0, 11.288, 0.0], [0.0, 0.0, 11.288]], "sites_fractional": [["Tm", 0.6853, 0.1951, 0.5353], ["Tm", 0.0549, 0.9021, 0.5355], ["Tm", 0.5555, 0.919, 0.5134], ["Tm", 0.1966, 0.5458, 0.1764], ["Tm", 0.8084, 0.9237, 0.7123], ["O", 0.4423, 0.1923, 0.7333], ["O", 0.164, 0.7526, 0.5003], ["Tm", 0.346, 0.3162, 0.0572], ["O", 0.1579, 0.3521, 0.6184], ["O", 0.399, 0.1649, 0.167], ["O", 0.8113, 0.7027, 0.8622], ["O", 0.4568, 0.4197, 0.9453], ["O", 0.4727, 0.4065, 0.4535], ["Tm", 0.5791, 0.5153, 0.3442], ["O", 0.1857, 0.3447, 0.1552], ["O", 0.3792, 0.6276, 0.55], ["O", 0.6696, 0.815, 0.6319], ["O", 0.8711, 0.2703, 0.5892], ["Tm", 0.5458, 0.5321, 0.0716], ["O", 0.0162, 0.5903, 0.1915], ["Y", 0.8577, 0.1925, 0.7725], ["O", 0.9146, 0.7914, 0.6222], ["Tm", 0.7385, 0.2679, 0.0354], ["O", 0.4032, 0.7214, 0.8125], ["Tm", 0.2924, 0.4326, 0.5061], ["O", 0.6846, 0.9258, 0.8638], ["Tm", 0.3219, 0.5429, 0.8525], ["Tm", 0.0639, 0.4431, 0.763], ["O", 0.9388, 0.8249, 0.3882], ["O", 0.7189, 0.4621, 0.0411], ["O", 0.6735, 0.8354, 0.3792], ["O", 0.5859, 0.1761, 0.9495], ["O", 0.6908, 0.9349, 0.141], ["Y", 0.9987, 0.725, 0.7804], ["O", 0.9057, 0.5259, 0.697], ["Tm", 0.5276, 0.5214, 0.6167], ["Tm", 0.2949, 0.0355, 0.0663], ["Y", 0.1095, 0.0161, 0.8176], ["O", 0.4275, 0.899, 0.1575], ["O", 0.6653, 0.5816, 0.5036], ["Tm", 0.8095, 0.4467, 0.5451], ["O", 0.7921, 0.0841, 0.409], ["O", 0.2105, 0.3948, 0.9025], ["O", 0.9473, 0.9071, 0.8575], ["O", 0.3102, 0.2382, 0.4177], ["Tm", 0.8243, 0.9519, 0.9951], ["Tm", 0.3207, 0.7202, 0.383], ["Tm", 0.7879, 0.7258, 0.4916], ["O", 0.3166, 0.6055, 0.0381], ["O", 0.7506, 0.3263, 0.8484], ["Tm", 0.1676, 0.19, 0.3024], ["O", 0.4363, 0.9422, 0.6673], ["O", 0.9235, 0.9144, 0.1466], ["Tm", 0.4824, 0.2511, 0.3234], ["O", 0.5264, 0.1078, 0.463], ["O", 0.149, 0.0547, 0.4562], ["O", 0.2107, 0.535, 0.368], ["O", 0.1885, 0.7386, 0.246], ["O", 0.6618, 0.188, 0.1974], ["Tm", 0.5321, 0.0408, 0.8025], ["Tm", 0.7985, 0.5128, 0.8656], ["Y", 0.0497, 0.2972, 0.0045], ["O", 0.9697, 0.4546, 0.9323], ["O", 0.5529, 0.7156, 0.0163], ["O", 0.4353, 0.9745, 0.9461], ["O", 0.6134, 0.5465, 0.7887], ["Tm", 0.0505, 0.658, 0.3754], ["Tm", 0.5539, 0.0571, 0.0987], ["Tm", 0.3727, 0.7899, 0.995], ["Y", 0.6187, 0.7394, 0.8291], ["O", 0.4597, 0.6478, 0.2797], ["O", 0.1587, 0.6076, 0.7687], ["O", 0.8896, 0.5699, 0.4161], ["O", 0.3809, 0.426, 0.7042], ["O", 0.9637, 0.0423, 0.6585], ["O", 0.043, 0.2398, 0.8056], ["O", 0.0144, 0.2502, 0.3813], ["O", 0.7009, 0.0861, 0.6846], ["O", 0.1942, 0.8886, 0.9905], ["Tm", 0.0527, 0.1949, 0.5644], ["Tm", 0.8125, 0.9372, 0.2965], ["Tm", 0.2698, 0.262, 0.7686], ["Y", 0.8477, 0.5075, 0.1985], ["O", 0.8676, 0.1356, 0.9676], ["O", 0.3791, 0.8824, 0.462], ["O", 0.6856, 0.6104, 0.2179], ["O", 0.1535, 0.0424, 0.1892], ["O", 0.7308, 0.3663, 0.3749], ["O", 0.146, 0.8626, 0.711], ["Tm", 0.0976, 0.8704, 0.1523], ["Tm", 0.3098, 0.7823, 0.6532], ["O", 0.6442, 0.3602, 0.6226], ["Tm", 0.3319, 0.0718, 0.5356], ["Y", 0.5797, 0.7826, 0.2046], ["Tm", 0.8403, 0.2341, 0.3067], ["Y", 0.5604, 0.331, 0.8037], ["O", 0.2091, 0.1107, 0.6754], ["O", 0.4784, 0.4019, 0.1976], ["O", 0.8963, 0.318, 0.1463], ["O", 0.2384, 0.1691, 0.9488]]}, "structure_after_r2scan": {"lattice_angstrom": [[11.124, 0.008, -0.013], [0.008, 11.494, 0.079], [-0.013, 0.079, 11.347]], "sites_fractional": [["Tm", 0.6903, 0.1999, 0.5371], ["Tm", 0.0615, 0.9019, 0.5317], ["Tm", 0.5648, 0.9252, 0.5104], ["Tm", 0.2102, 0.5433, 0.1785], ["Tm", 0.8077, 0.9275, 0.7099], ["O", 0.4328, 0.1894, 0.7217], ["O", 0.1734, 0.7591, 0.4916], ["Tm", 0.353, 0.3095, 0.0609], ["O", 0.1507, 0.3526, 0.6262], ["O", 0.3889, 0.1602, 0.1831], ["O", 0.8064, 0.6951, 0.8669], ["O", 0.4509, 0.4175, 0.9412], ["O", 0.4742, 0.4166, 0.4457], ["Tm", 0.6013, 0.5073, 0.3333], ["O", 0.1904, 0.3452, 0.1565], ["O", 0.3704, 0.6181, 0.5565], ["O", 0.6708, 0.8148, 0.63], ["O", 0.8737, 0.2712, 0.5978], ["Tm", 0.53, 0.5378, 0.0683], ["O", 0.028, 0.5893, 0.1925], ["Y", 0.8575, 0.189, 0.7805], ["O", 0.9173, 0.7979, 0.6221], ["Tm", 0.7256, 0.2696, 0.0332], ["O", 0.3997, 0.7281, 0.8126], ["Tm", 0.2905, 0.4298, 0.5103], ["O", 0.6798, 0.9236, 0.8606], ["Tm", 0.322, 0.5456, 0.8468], ["Tm", 0.0557, 0.4454, 0.7682], ["O", 0.9494, 0.8276, 0.3844], ["O", 0.7007, 0.4602, 0.0226], ["O", 0.6824, 0.8373, 0.376], ["O", 0.5647, 0.1797, 0.953], ["O", 0.6895, 0.9403, 0.1435], ["Y", 0.9922, 0.7223, 0.7811], ["O", 0.8985, 0.5278, 0.6991], ["Tm", 0.5287, 0.5207, 0.6076], ["Tm", 0.2871, 0.0351, 0.0712], ["Y", 0.1102, 0.0032, 0.816], ["O", 0.4309, 0.8985, 0.1581], ["O", 0.67, 0.58, 0.4955], ["Tm", 0.8147, 0.4459, 0.5455], ["O", 0.7972, 0.0877, 0.4064], ["O", 0.2025, 0.403, 0.9054], ["O", 0.9434, 0.9035, 0.8546], ["O", 0.3113, 0.2473, 0.4285], ["Tm", 0.8193, 0.9449, 0.9946], ["Tm", 0.3346, 0.7048, 0.3809], ["Tm", 0.7935, 0.7261, 0.4933], ["O", 0.3283, 0.6034, 0.0337], ["O", 0.7443, 0.3205, 0.8451], ["Tm", 0.1763, 0.1811, 0.3087], ["O", 0.4359, 0.9524, 0.6625], ["O", 0.9169, 0.8832, 0.1405], ["Tm", 0.4841, 0.2558, 0.329], ["O", 0.5276, 0.1143, 0.4658], ["O", 0.1625, 0.0576, 0.4653], ["O", 0.2154, 0.5344, 0.3703], ["O", 0.2056, 0.7315, 0.239], ["O", 0.6585, 0.189, 0.1984], ["Tm", 0.5274, 0.0425, 0.806], ["Tm", 0.7797, 0.5089, 0.8491], ["Y", 0.0534, 0.3056, 0.0109], ["O", 0.9551, 0.4676, 0.9438], ["O", 0.5546, 0.7215, 0.0151], ["O", 0.4261, 0.9754, 0.9466], ["O", 0.5999, 0.5524, 0.7835], ["Tm", 0.0566, 0.6559, 0.3743], ["Tm", 0.5479, 0.0571, 0.1063], ["Tm", 0.3703, 0.7922, 0.9964], ["Y", 0.6129, 0.742, 0.8262], ["O", 0.4709, 0.6356, 0.2644], ["O", 0.1503, 0.6064, 0.7732], ["O", 0.9058, 0.5777, 0.4465], ["O", 0.3797, 0.4219, 0.7047], ["O", 0.9653, 0.0447, 0.6626], ["O", 0.0376, 0.2496, 0.8215], ["O", 0.0174, 0.2445, 0.3786], ["O", 0.6987, 0.0875, 0.6872], ["O", 0.188, 0.8894, 0.9963], ["Tm", 0.0517, 0.195, 0.5653], ["Tm", 0.8182, 0.9401, 0.2947], ["Tm", 0.2598, 0.266, 0.7784], ["Y", 0.863, 0.5237, 0.1231], ["O", 0.8493, 0.1282, 0.9728], ["O", 0.4069, 0.85, 0.4659], ["O", 0.7047, 0.6081, 0.206], ["O", 0.1409, 0.0389, 0.1935], ["O", 0.7228, 0.3503, 0.3903], ["O", 0.1509, 0.8613, 0.707], ["Tm", 0.0972, 0.8628, 0.1623], ["Tm", 0.318, 0.7854, 0.6421], ["O", 0.6437, 0.3631, 0.6259], ["Tm", 0.343, 0.0953, 0.5609], ["Y", 0.589, 0.7791, 0.2014], ["Tm", 0.8396, 0.2404, 0.3013], ["Y", 0.5492, 0.329, 0.7985], ["O", 0.201, 0.1183, 0.6872], ["O", 0.4818, 0.3965, 0.1924], ["O", 0.8885, 0.3285, 0.1385], ["O", 0.2408, 0.1762, 0.9584]]}, "run_times": ["r²SCAN and HSE06 on the channel's crystal in our DFT code (4 atoms): 11 s on 16 vCPUs (Intel Xeon).", "melt, quench and vibrations of the glass with PET-MAD, 6 runs (100 atoms): 1,908 to 2,593 s each on 4 vCPUs (AMD EPYC).", "r²SCAN relaxation of the glass in our DFT code, 6 runs (100 atoms): 196 to 420 s each on 16 vCPUs (AMD EPYC).", "levels of the glass in our DFT code, once with HSE06 and twice with dielectric-dependent PBE0, 6 runs (100 atoms): 284 to 430 s each on 16 vCPUs (AMD EPYC, Intel Xeon).", "melt and quench of the insulator on the channel with PET-MAD, 10 runs (277 atoms): 688 to 2,051 s each on 16 vCPUs (AMD EPYC, Intel Xeon).", "r²SCAN relaxation of the stack in our DFT code, 10 runs (367 atoms): 406 to 1,724 s each on 16 vCPUs (AMD EPYC, Intel Xeon)."]}